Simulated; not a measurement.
{"formula": "Zn3GeTe2F6", "space_group": "C2", "property": "elastic stiffness", "method": {"name": "r²SCAN, from the stresses under strains of about 1% with the atoms relaxed, at 0 K", "program": "dft", "known_error": "In our tests of r²SCAN on semiconductors and insulators without moments, the bulk modulus was typically 6% from the measured one (167 crystals), and the shear modulus 4%, mostly too high (57)."}, "notes": ["The constants are the independent ones, in Voigt's notation, with x along a and y in the plane of a and b.", "The first three moduli are a polycrystal's, as Hill's means of Reuss's and Voigt's bounds, and they give the sound speeds and the Debye temperature. The hydrostatic bulk modulus is a single crystal's, in the limit of zero pressure. The minimum conductivity is Cahill's estimate of what vibrations alone would carry in the same solid fully disordered, at high temperature, and isn't the crystal's.", "An elastically stable crystal can still have unstable vibrations.", "The values leave out spin–orbit coupling.", "The remaining notes are on the crystal's structure and ground state.", "The gap of a halide in r²SCAN is typically 25 to 35% too narrow, by our tests.", "With spin–orbit coupling a gap in r²SCAN is usually too narrow, so it needn't be nearer the real one than the gap without."], "structure": {"cell": {"a": 12.852, "b": 7.032, "c": 4.533, "beta": 94.61}, "sites": [["Zn", "2a", 0, 0, 0], ["Zn", "4c", 0.2107, 0.3165, 0.7408], ["Ge", "2b", 0, 0.6191, 0.5], ["Te", "4c", 0.1774, 0.1258, 0.2256], ["F", "4c", 0.0609, 0.8078, 0.7347], ["F", "4c", 0.0611, 0.4366, 0.7352], ["F", "4c", 0.1108, 0.6253, 0.2918]], "relaxed_in": "r²SCAN", "starting_structure": "a calculated one from the Alexandria database"}, "values": {"bulk_modulus_GPa": 43.7, "shear_modulus_GPa": 21.6, "young_modulus_GPa": 55.7, "poisson_ratio": 0.29, "elastically_stable": true, "elastic_constants_GPa": {"C11": 66.4, "C12": 31.3, "C13": 29.0, "C22": 74.8, "C23": 37.4, "C33": 84.6, "C44": 30.7, "C55": 20.8, "C66": 21.4, "C15": 17.3, "C25": 3.0, "C35": 5.0, "C46": -0.1}, "density_g_per_cm3": 5.19, "hydrostatic_bulk_modulus_GPa": 40.6, "bulk_modulus_bounds_GPa": [40.6, 46.8], "shear_modulus_bounds_GPa": [20.1, 23.1], "universal_anisotropy_index": 0.9, "bulk_over_shear_modulus": 2.02, "young_moduli_along_x_y_z_GPa": [39.1, 51.1, 62.5], "linear_compressibilities_along_x_y_z_per_TPa": [13.6, 5.46, 5.55], "longitudinal_sound_speed_km_per_s": 3.74, "transverse_sound_speed_km_per_s": 2.04, "mean_sound_speed_km_per_s": 2.28, "debye_temperature_K": 264, "minimum_lattice_thermal_conductivity_W_per_m_K": 0.66}, "ground_state": {"method": "r²SCAN", "program": "dft", "energy_above_hull_meV_per_atom": 44, "magnetic_order": "none"}, "run_times": {"this_property": ["r²SCAN relaxation in a fixed cell for the elastic constants, 9 runs (12 atoms, 96 k-points): from 14 s to 29 s (both of those: 5 steps) on 16 vCPUs (AMD EPYC), summing to 3.2 min."]}}